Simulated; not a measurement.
{"formula": "La2Co12Si7", "space_group": "P-6", "property": "Bader charges", "method": {"name": "r²SCAN, with Bader's analysis of the density", "program": "our DFT code", "known_error": "In our tests on over 100 crystals, our DFT code's and VASP's mean charges of an element differed by 0.01 e in the median, and by about 0.3 e at most, in perchlorates, where our DFT code's match a calculation with all the electrons."}, "notes": ["Sites are numbered by element in the order of the structure's list, and are given only where an element's atoms differ by 0.05 e or more.", "A Bader charge is not an oxidation state: in a salt it's usually smaller, and in an alloy it also counts how the atoms share the space.", "Our own script averages the atoms' charges, and gives any maximum of the density on a bond between two like atoms of a non-metal or metalloid to those atoms.", "Electrons between the atoms, as in an electride, count as an atom's unless the density has a maximum there.", "The remaining notes are on the crystal's structure and ground state.", "r²SCAN puts the magnetic metals Cr, Fe and Co too low in energy beside many of their compounds, so one that has been made can seem unstable, most of all where that element is among its competing phases.", "r²SCAN can give a metal moments that are too large, or that the real one lacks, and can choose the wrong order."], "caution": "The crystal's structure or ground state is in some doubt; see the notes after the results.", "structure": {"cell": {"a": 9.156, "c": 3.758}, "sites": [["La", "1a", 0, 0, 0], ["La", "1d", "1/3", "2/3", 0.5], ["Co", "3j", 0.105, 0.3884, 0], ["Co", "3j", 0.3929, 0.1977, 0], ["Co", "3k", 0.0403, 0.7591, 0.5], ["Co", "3k", 0.5652, 0.1301, 0.5], ["Si", "1e", "2/3", "1/3", 0], ["Si", "3j", 0.0503, 0.6162, 0], ["Si", "3k", 0.2772, 0.0379, 0.5]], "relaxed_in": "r²SCAN", "starting_structure": "a calculated one from the Alexandria database"}, "values": {"mean_charges_e": {"La": 1.45, "Co": -0.33, "Si": 0.16}, "charges_of_unlike_sites_e": {"Co1": -0.36, "Co2": -0.65, "Co3": -0.37, "Co4": 0.05, "Si1": 0.63, "Si2": 0.09, "Si3": 0.06}, "mean_basin_volumes_Å3": {"La": 18.5, "Co": 12.4, "Si": 12.5}}, "ground_state": {"method": "r²SCAN", "program": "our DFT code", "energy_above_hull_meV_per_atom": 80, "magnetic_order": "antiferromagnetic"}, "notes_on_the_results": {"notes": ["The remaining notes are on the crystal's structure and ground state.", "In its magnetic order, a distortion shifts atoms by up to 0.02 Å, which is averaged out in the structure that is given."]}, "run_times": {"this_property": ["Our DFT code, r²SCAN single point with Bader charges (42 atoms, 234 k-points, spin-polarised): 20 min on 16 vCPUs (AMD EPYC)."]}}